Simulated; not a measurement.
{"formula": "NaInSe2", "space_group": "R-3m", "property": "an insulator's quasiparticle gap, with spin–orbit coupling", "method": {"name": "G₀W₀ with spin–orbit coupling, starting from the crystal as relaxed in r²SCAN", "program": "dft", "run_in": "G₀W₀ with spin–orbit coupling", "as_run": ["G₀W₀ from r²SCAN, by the DFT code, on the structure that r²SCAN relaxed in the DFT code, with the screening's full dependence on frequency and without phonons. Each band edge is then moved as spin–orbit coupling moves it in r²SCAN."], "by_quantity": ["band gap, least direct gap: G₀W₀ from r²SCAN, plus r²SCAN's shift by spin–orbit coupling"], "in_general": "One step of many-body perturbation theory corrects the band edges, usually r²SCAN's. With elements beyond Ni, each then moves as spin–orbit coupling moves it in r²SCAN. Excitons and phonons are left out. On 23 heavy-atom crystals it missed measured gaps by 0.2 eV on average and 0.9 at worst, mostly too wide. Beyond those, CsF's was 0.8 too narrow. Copper's filled d levels make gaps about 1 eV too narrow, probably partly because our basis is incomplete. The DFT code calculates the quasiparticle levels, and r²SCAN's with and without the coupling. Our own scripts extrapolate the first in plane waves and k-points, interpolate them onto the crystal's denser bands, and add the coupling's effect.", "caveats": ["No parameter was fitted to measurement, but r²SCAN is G₀W₀'s usual start here because it came nearest to measured gaps in tests, which may have included this crystal."]}, "notes": ["G₀W₀ from r²SCAN, by the DFT code, on the structure that r²SCAN relaxed in the DFT code, with the screening's full dependence on frequency and without phonons. Each band edge is then moved as spin–orbit coupling moves it in r²SCAN."], "caution": "Some of these results are doubtful; see the notes after them.", "values": {"band_gap_by_G₀W₀_plus_r²SCAN's_shift_by_spin–orbit_coupling_in_eV": 2.24, "least_direct_gap_by_G₀W₀_plus_r²SCAN's_shift_by_spin–orbit_coupling_in_eV": 2.34, "excess_of_the_least_direct_gap_over_the_band_gap_by_G₀W₀_plus_r²SCAN's_shift_by_spin–orbit_coupling_in_eV": 0.11}, "structure": {"cell": {"a": 3.997, "c": 20.88}, "sites": [["Na", "3a", 0, 0, 0], ["In", "3b", 0, 0, 0.5], ["Se", "6c", 0, 0, 0.2406]], "relaxed_in": "r²SCAN", "starting_structure": "a measured one from the Crystallography Open Database"}, "notes_on_the_results": {"notes": ["Band gap in G₀W₀, with spin–orbit coupling: 2.24 eV, indirect, from the zone-boundary point k = (0, 0, 1.5) to the zone-boundary point k = (0, 0.5, 1). The least direct gap is 2.34 eV, at Γ. Here k is in the reciprocal axes of the conventional cell. Without the coupling the band gap is 2.28 eV. The steps and the error that follow are of that gap.", "In r²SCAN, G₀W₀'s two edge states lie 1.49 eV apart. With bare exact exchange in place of r²SCAN's exchange and correlation they would lie 7.0 eV apart, so screening takes back 4.7 eV. The quasiparticles' weights Z are 0.76 at the top and 0.80 at the bottom.", "Convergence: 108 k-points, with the screening and the empty bands cut off at 100 eV, give an unconverged 2.07 eV. Extrapolating the mesh, from 49 and 108 points, changes that by +0.04 eV. Extrapolating the basis, by runs with harder PAW files and cutoffs of up to 400 eV on a coarser mesh, and by a remainder that is fitted to higher cutoffs in small cells, changes it by +0.17 eV. An edge lies between the mesh's points, where the correction is interpolated. The numerical error is about ±0.06 eV, mostly from the basis."], "on_the_method": {"caveats": ["An edge lies between the mesh's points, where the correction is interpolated. The numerical error is about ±0.06 eV, mostly from the basis."], "uncertainty_of_the_calculation": {"band gap": "0.06 eV"}}}, "run_times": {"this_calculation": ["G₀W₀@r²SCAN quasiparticle energies with their ground state, 6 runs (4 atoms): from 6 s (4 k-points, 246 bands, 100 eV screening cutoff) to 5.2 min (4 k-points, 1,780 bands, 400 eV screening cutoff) on 4 vCPUs (Intel Xeon), summing to 12 min.", "r²SCAN single point with band energies, 2 runs (4 atoms, 108 k-points): 3 s (bands at 1 k-point) and 4 s (bands at 21 k-points) on 4 vCPUs (Intel Xeon).", "r²SCAN+SOC single point with band energies (4 atoms, 108 k-points, with a search for the band edges over many further k-points): 21 s on 16 vCPUs (Intel Xeon).", "Together these used 55 vCPU-minutes."]}}